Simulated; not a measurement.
{"formula": "Pb5Zr3Ti2O15", "space_group": "Cmm2", "property": "phonon spectrum", "method": {"name": "harmonic phonons by finite displacements in r²SCAN", "program": "Our DFT code for the forces and phonopy 4.13 for the interpolation, with our own scripts for the force constants and sums", "known_error": "In our tests of r²SCAN, 11 of 136 crystals with a measured structure had an imaginary mode, and in 7 crystals whose lowest mode was at 20i to 73i cm⁻¹, VASP's lay within 9 cm⁻¹ of it."}, "notes": ["The force constants are from frozen waves at 9 distinct wavevectors, on a superlattice that is at least 11 Å across.", "The LO–TO splitting is from Born charges and ε∞ found by perturbation theory in our DFT code with r²SCAN.", "The optical frequencies at Γ are without the shift of the longitudinal modes.", "The zone's boundary is listed only where a wave doubles the cell.", "The dispersion's lines are in the reciprocal axes of the conventional cell, and run from Γ up to the wave that doubles the primitive cell. A point with * is interpolated, which is least sure for the lowest branches, and can make a real mode imaginary. At ζ = 0 the longitudinal modes have their shift for that direction.", "A negative frequency is an imaginary one.", "Wavevectors q are in the reciprocal axes of the conventional cell. After ≡ comes the shortest equivalent one.", "The vibrations are calculated without spin–orbit coupling, which can shift them with such heavy atoms.", "The remaining notes are on the crystal's structure and ground state.", "The gap in r²SCAN is typically 20 to 30% too narrow, by our tests."], "caution": "Some of these results are doubtful; see the notes after them.", "structure": {"cell": {"a": 5.692, "b": 28.484, "c": 4.302}, "sites": [["Pb", "2a", 0, 0, 0], ["Pb", "4e", 0, 0.2032, 0.0131], ["Pb", "4e", 0, 0.3966, 0.0047], ["Zr", "2b", 0, 0.5, 0.5668], ["Zr", "4e", 0, 0.1037, 0.5698], ["Ti", "4e", 0, 0.2977, 0.5634], ["O", "2b", 0, 0.5, 0.1096], ["O", "4c", 0.25, 0.25, 0.6586], ["O", "4e", 0, 0.1043, 0.1116], ["O", "4e", 0, 0.2967, 0.1571], ["O", "8f", 0.2369, 0.3457, 0.6532], ["O", "8f", 0.2477, 0.0516, 0.6505]], "relaxed_in": "r²SCAN", "starting_structure": "a calculated one from the Alexandria database"}, "values": {"has_imaginary_modes": true, "most_imaginary_frequency_cm-1": -47, "most_imaginary_at": "Γ", "highest_frequency_cm-1": 851, "optical_frequencies_at_gamma_cm-1": [-47, -40, -5, 36, 39, 44, 47, 52, 58, 63, 67, 74, 75, 77, 80, 95, 104, 127, 131, 132, 151, 162, 185, 185, 186, 192, 198, 199, 205, 206, 214, 223, 225, 238, 251, 252, 255, 262, 262, 267, 272, 280, 286, 292, 293, 294, 303, 324, 325, 332, 357, 373, 383, 415, 430, 448, 448, 457, 510, 514, 516, 532, 536, 551, 552, 565, 664, 682, 717, 736, 755, 779], "highest_longitudinal_frequency_at_gamma_cm-1": 790, "frequencies_at_zone_boundary_cm-1": {"q = (1, 0, 0) ≡ (0, 1, 0)": [-45, -44, 11, 29, 30, 33, 33, 38, 53, 53, 56, 56, 65, 70, 72, 73, 74, 78, 113, 121, 121, 132, 145, 150, 158, 163, 186, 195, 197, 197, 197, 210, 214, 221, 228, 231, 240, 248, 259, 264, 268, 270, 279, 279, 286, 290, 291, 305, 306, 307, 318, 332, 361, 373, 384, 398, 411, 432, 448, 449, 457, 510, 517, 532, 536, 551, 552, 565, 643, 678, 691, 722, 738, 753, 780], "q = (1, 0, 1/2) ≡ (0, 1, 1/2)": [-25, -21, 25, 26, 32, 34, 40, 47, 49, 50, 57, 77, 77, 83, 85, 89, 114, 114, 118, 133, 138, 138, 145, 150, 153, 164, 173, 175, 177, 189, 194, 204, 208, 229, 232, 234, 234, 235, 252, 264, 266, 275, 276, 280, 296, 297, 303, 310, 318, 323, 332, 338, 351, 370, 377, 378, 381, 408, 414, 422, 442, 505, 511, 514, 547, 559, 580, 597, 604, 633, 752, 780, 806, 829, 850], "q = (0, 0, 1/2)": [-22, 11, 25, 28, 30, 40, 42, 48, 50, 57, 65, 72, 72, 85, 85, 99, 107, 116, 118, 120, 127, 136, 137, 149, 157, 163, 175, 180, 188, 194, 198, 204, 206, 212, 223, 227, 235, 238, 254, 256, 262, 265, 284, 294, 300, 306, 309, 318, 322, 324, 331, 333, 342, 364, 376, 380, 386, 392, 414, 442, 446, 499, 505, 511, 547, 559, 584, 597, 606, 632, 754, 778, 806, 829, 851], "q = (1/2, 1/2, 0)": [27, 29, 38, 46, 47, 63, 64, 67, 69, 69, 74, 76, 85, 86, 95, 115, 124, 125, 130, 133, 138, 139, 151, 167, 168, 187, 195, 199, 207, 214, 215, 222, 230, 234, 234, 238, 252, 253, 256, 270, 272, 272, 276, 278, 282, 286, 295, 298, 300, 315, 319, 322, 325, 358, 358, 422, 436, 443, 468, 469, 475, 476, 516, 527, 532, 533, 543, 552, 658, 659, 719, 721, 730, 733, 736], "q = (1/2, 1/2, 1/2)": [33, 36, 40, 45, 46, 48, 49, 51, 53, 56, 56, 65, 69, 70, 74, 74, 77, 107, 130, 135, 151, 158, 160, 164, 175, 178, 188, 189, 191, 204, 212, 217, 225, 237, 248, 249, 251, 255, 256, 268, 277, 279, 284, 297, 303, 304, 310, 311, 317, 319, 324, 359, 360, 379, 380, 395, 396, 400, 406, 409, 460, 462, 507, 515, 547, 581, 589, 595, 627, 627, 772, 773, 781, 829, 830]}, "dispersion_cm-1": {"(ζ, 0, 0)": {"ζ = 0": [-40, -31, 0, 0, 0, 33, 36, 39, 47, 52, 58, 63, 67, 74, 75, 77, 81, 88, 104, 109, 129, 131, 132, 151, 162, 185, 185, 186, 192, 198, 205, 206, 207, 223, 225, 238, 251, 252, 252, 262, 263, 267, 271, 280, 286, 288, 293, 295, 303, 316, 325, 332, 357, 373, 383, 409, 415, 430, 448, 449, 457, 510, 514, 532, 536, 541, 551, 565, 664, 676, 682, 717, 736, 755, 779], "ζ = 1/2*": [25, 31, 38, 46, 47, 63, 64, 67, 69, 69, 73, 78, 81, 92, 92, 116, 120, 122, 130, 136, 139, 146, 148, 167, 169, 185, 195, 201, 202, 210, 217, 229, 230, 231, 233, 240, 251, 253, 257, 268, 272, 272, 278, 279, 282, 286, 295, 298, 299, 315, 319, 322, 325, 358, 358, 422, 436, 443, 468, 469, 475, 475, 516, 527, 532, 533, 543, 552, 659, 659, 719, 721, 731, 731, 736], "ζ = 1": [-45, -44, 11, 29, 30, 33, 33, 38, 53, 53, 56, 56, 65, 70, 72, 73, 74, 78, 113, 121, 121, 132, 145, 150, 158, 163, 186, 195, 197, 197, 197, 210, 214, 221, 228, 231, 240, 248, 259, 264, 268, 270, 279, 279, 286, 290, 291, 305, 306, 307, 318, 332, 361, 373, 384, 398, 411, 432, 448, 449, 457, 510, 517, 532, 536, 551, 552, 565, 643, 678, 691, 722, 738, 753, 780]}, "(0, ζ, 0)": {"ζ = 0": [-47, -40, -5, 0, 0, 0, 39, 44, 47, 52, 58, 63, 67, 73, 75, 77, 78, 95, 104, 111, 127, 131, 132, 151, 162, 185, 186, 189, 192, 199, 200, 206, 212, 214, 223, 237, 251, 252, 255, 262, 262, 267, 272, 280, 286, 292, 292, 295, 303, 323, 324, 332, 357, 373, 383, 393, 415, 433, 448, 448, 457, 510, 516, 532, 536, 551, 552, 565, 643, 682, 686, 724, 736, 755, 779], "ζ = 1/2*": [-46, -42, 6, 17, 19, 32, 34, 40, 46, 50, 60, 61, 66, 71, 74, 75, 78, 82, 112, 115, 125, 130, 139, 151, 160, 172, 185, 192, 195, 199, 199, 208, 213, 217, 225, 238, 240, 250, 259, 264, 265, 269, 274, 280, 286, 291, 292, 297, 304, 317, 321, 332, 359, 373, 383, 396, 413, 432, 448, 448, 457, 510, 516, 532, 536, 551, 552, 565, 643, 679, 689, 723, 737, 754, 780], "ζ = 1": [-45, -44, 11, 29, 30, 33, 33, 38, 53, 53, 56, 56, 65, 70, 72, 73, 74, 78, 113, 121, 121, 132, 145, 150, 158, 163, 186, 195, 197, 197, 197, 210, 214, 221, 228, 231, 240, 248, 259, 264, 268, 270, 279, 279, 286, 290, 291, 305, 306, 307, 318, 332, 361, 373, 384, 398, 411, 432, 448, 449, 457, 510, 517, 532, 536, 551, 552, 565, 643, 678, 691, 722, 738, 753, 780]}, "(0, 0, ζ)": {"ζ = 0": [-47, -40, -5, 0, 0, 0, 36, 39, 44, 47, 52, 58, 63, 67, 74, 75, 78, 81, 95, 104, 127, 131, 132, 156, 173, 185, 185, 189, 192, 198, 199, 205, 208, 214, 223, 225, 238, 251, 255, 256, 262, 263, 267, 272, 280, 292, 293, 294, 303, 324, 325, 329, 332, 358, 383, 415, 430, 439, 448, 448, 457, 510, 514, 516, 535, 536, 552, 565, 597, 664, 717, 717, 755, 779, 790], "ζ = 1/4": [-32, -27, 17, 21, 36, 36, 45, 48, 52, 56, 68, 72, 72, 76, 80, 80, 82, 94, 106, 127, 136, 140, 144, 152, 152, 165, 166, 177, 190, 194, 196, 205, 208, 210, 216, 224, 239, 246, 248, 256, 259, 268, 279, 285, 294, 297, 303, 306, 314, 322, 323, 327, 332, 358, 380, 395, 408, 423, 438, 444, 445, 503, 508, 514, 549, 562, 573, 576, 605, 635, 736, 763, 794, 796, 828], "ζ = 1/2": [-22, 11, 25, 28, 30, 40, 42, 48, 50, 57, 65, 72, 72, 85, 85, 99, 107, 116, 118, 120, 127, 136, 137, 149, 157, 163, 175, 180, 188, 194, 198, 204, 206, 212, 223, 227, 235, 238, 254, 256, 262, 265, 284, 294, 300, 306, 309, 318, 322, 324, 331, 333, 342, 364, 376, 380, 386, 392, 414, 442, 446, 499, 505, 511, 547, 559, 584, 597, 606, 632, 754, 778, 806, 829, 851]}}, "density_of_states": {"bin_width_cm-1": 50, "percent_of_modes": [9, 12, 8, 10, 10, 11, 9, 4, 5, 3, 4, 4, 2, 0, 2, 3, 2, 0], "percent_imaginary": 0.7}, "mean_frequency_cm-1": null, "zero_point_energy_meV_per_atom": null, "vibrational_entropy_J_per_K_mol_atoms": null, "isochoric_heat_capacity_J_per_K_mol_atoms": null}, "ground_state": {"method": "r²SCAN", "program": "our DFT code", "energy_above_hull_meV_per_atom": 31, "magnetic_order": "none"}, "notes_on_the_results": {"notes": ["There are imaginary modes at 6 of the 9 wavevectors that were calculated. The lowest calculated mode is 47i cm⁻¹ at Γ. It has 57% of its kinetic energy on Pb and 37% on O, and moves the atoms mostly along a. O moves furthest. So the crystal would distort at 0 K, unless zero-point motion prevents it. Heat can make such a structure stable, which harmonic phonons can't show.", "The sums over the modes don't count as values, since they need every mode to be real. With every imaginary mode, which is 0.7% of all, taken as a real one of the same size, the sums over the zone give a mean frequency of 287 cm⁻¹, a zero-point energy of 53.3 meV per atom, and at 298 K an entropy of 27.5 and a heat capacity of 20.6 J/(K·mol of atoms)."]}, "run_times": {"this_property": ["Our DFT code, r²SCAN single point (25 atoms, 96 k-points): 3.6 min on 4 vCPUs (AMD EPYC).", "Our DFT code, r²SCAN single point, 115 runs: from 21 s (25 atoms, 96 k-points) to 94 s (50 atoms, 48 k-points) on 16 vCPUs, summing to 99 min.", "Our DFT code, r²SCAN single point, 160 runs: from 26 s (50 atoms, 48 k-points) to 6.1 min (100 atoms, 24 k-points) on 16 vCPUs, summing to 4.6 h.", "Our DFT code, r²SCAN DFPT permittivity and Born charges with their ground state (25 atoms, 30 k-points, further k-points of its own for the field's response): 48 s on 16 vCPUs (AMD EPYC).", "phonopy, phonon spectrum and thermal properties from given force constants (25 atoms): 20 s on 4 vCPUs (Intel Xeon).", "phonopy, phonon density of states from given force constants (25 atoms): 6 s on 4 vCPUs (Intel Xeon).", "phonopy, phonon dispersion from given force constants (25 atoms): 2 s on 4 vCPUs (Intel Xeon).", "Together these used 101 vCPU-hours."]}}